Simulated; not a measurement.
{"formula": "C8H10BaN2O7", "space_group": "C2/c", "property": "surface energy and band edges", "of": {"face": "(1 1 0)", "terminations": ["H (out of CH2N), with H at 0.21 Å, O (out of CHO) at 0.45 Å, C (out of 4 C) at 0.73 Å, CH (out of CH2N) at 1.32 Å, HO (out of CHO2) at 1.62 Å, N (out of CHN) at 1.76 Å, O at 1.92 Å, CH at 2.18 Å, C (out of CO) at 2.32 Å, BaHO at 2.48 Å and H at 3.03 Å beneath it as cut", "H, with O (out of CO) at 0.32 Å, H at 0.63 Å, CH (out of CHN) at 0.90 Å, CO (out of CHO2) at 1.07 Å, HN (out of CH2N) at 1.31 Å, H at 1.48 Å, CHO at 1.70 Å, O at 1.83 Å, 3 C (out of 4 C) at 1.97 Å, O at 2.09 Å, CH (out of CHO) at 2.24 Å, CHN (out of CH2N) at 2.58 Å and CHO2 at 2.87 Å beneath it as cut"]}, "method": {"name": "r²SCAN+rVV10 on a slab", "program": "dft"}, "notes": ["The cut isn't flat, but goes round some atoms.", "The cut breaks 6.5 Ba–O (2.76 to 3.02 Å) bonds per nm², besides 0.8 H···O (1.84 Å) hydrogen bonds, for the two new faces together.", "The slab's two sides differ, so its energy and stress are their means, and any pair of numbers is in the order of the terminations.", "The slab is bare and stoichiometric. A learned potential (PET-OMat) chose its cut.", "The remaining notes are on the crystal's structure and ground state.", "The gap in r²SCAN+rVV10 is typically 20 to 30% too narrow, by our tests."], "caution": "Some of these results are doubtful; see the notes after them.", "values": {"mean_surface_energy_J_per_m2": null, "ionisation_energy_eV": null, "electron_affinity_eV": null}, "structure": {"cell": {"a": 4.565, "b": 13.162, "c": 17.715, "beta": 94.51}, "sites": [["Ba", "4e", 0, 0.075, 0.25], ["C", "8f", 0.0655, 0.4313, 0.1448], ["C", "8f", 0.0865, 0.2077, 0.0594], ["C", "8f", 0.1207, 0.3718, 0.4161], ["C", "8f", 0.2033, 0.3555, 0.9816], ["O", "4e", 0, 0.7257, 0.25], ["O", "8f", 0.0484, 0.1673, 0.3906], ["O", "8f", 0.0433, 0.4873, 0.8334], ["O", "8f", 0.1877, 0.1036, 0.8319], ["N", "8f", 0.0529, 0.3054, 0.0402], ["H", "8f", 0.0429, 0.3856, 0.938], ["H", "8f", 0.07, 0.2265, 0.7897], ["H", "8f", 0.1737, 0.0797, 0.9934], ["H", "8f", 0.2355, 0.4261, 0.4542], ["H", "8f", 0.2158, 0.1721, 0.6115]], "relaxed_in": "r²SCAN+rVV10", "starting_structure": "a measured one from the Crystallography Open Database", "slab": {"atoms": 280, "thickness_A": 21.5, "surface_cell": {"a": 6.97, "b": 17.71, "gamma": 88.5}}}, "ground_state": {"method": "r²SCAN+rVV10", "program": "dft", "energy_above_hull_meV_per_atom": 149, "magnetic_order": "none"}, "notes_on_the_results": {"notes": ["As cut, the slab has an electric field inside, from a polar cut or from charge that passes between its sides, and it wasn't relaxed. Another termination of this face needn't have one. Such a field tilts a slab's levels, and makes its energy depend on its thickness. So its figures are unreliable, and none is given as a value."], "on_the_method": {"known_error": "None applies, since it gives no value."}}, "run_times": {"this_property": ["The learned potential PET-OMat, first guess at the structure, which DFT may not use (56 atoms): 13 s on 4 vCPUs (Intel Xeon).", "The learned potential PET-OMat, screening and relaxations of candidate slabs, 6 runs: from 8 s (at most 128 atoms) to 19 min (at most 128 atoms, 4 faces) on 16 vCPUs, summing to 50 min.", "r²SCAN+rVV10 relaxation in a fixed cell, 6 runs (3 k-points, cell with vacuum): from 60 s (168 atoms, 11 steps) to 5.1 min (280 atoms, 10 steps) on 16 vCPUs, summing to 18 min.", "r²SCAN+rVV10 single point, 17 runs: from 11 s (56 atoms, 36 k-points) to 30 min (280 atoms, 32 k-points, cell with vacuum) on 16 vCPUs, summing to 64 min.", "r²SCAN+rVV10 single point with band energies, 5 runs: from 5 s (56 atoms, 12 k-points, bands at 1 k-point) to 4.0 min (280 atoms, 6 k-points, bands at 11 k-points, cell with vacuum) on 16 vCPUs, summing to 11 min.", "HSE06 single point with band energies (56 atoms, 12 k-points, bands at 3 k-points): 21 s on 16 vCPUs (AMD EPYC).", "HSE06 single point, 3 runs (168 atoms, 2 k-points, cell with vacuum): 1.9 to 2.2 min each on 16 vCPUs, summing to 6.1 min.", "Together these used 40 vCPU-hours.", "These runs were for 5 cuts of its faces together."]}}